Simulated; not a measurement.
{"formula": "Nd2PdGa12", "space_group": "P4/nbm", "property": "electric field gradients and quadrupole couplings", "method": {"name": "r²SCAN", "program": "our DFT code", "known_error": "In our tests on 74 crystals, 83 quadrupole couplings of various elements lay typically 10% from the measured ones, and within 25% four times in five, though small ones can be far off."}, "notes": ["The gradients are for atoms at rest. Vzz is the tensor's principal value of largest size. A coupling is the size of eQVzz/h, for the isotope's tabulated quadrupole moment Q (Stone, IAEA, INDC(NDS)-0833, 2021). A site's number counts its element's sites in the structure's order.", "The gradient at Pd is what is left of large parts that cancel. In our repeats of gradients over 0.3 × 10²¹ V/m² that passed our other checks, our DFT code's and VASP's sizes differed by over a quarter at 3 of 36 sites of Pd and 12 of 55 of Pt.", "In our tests on five metals of lanthanides with 4f in the core, each relaxed in both codes, our DFT code's and VASP's gradients at atoms other than the lanthanide and Pt differed by up to a quarter, and small ones and their asymmetries by more.", "Any hyperfine field from the 4f moments of Nd is left out.", "The remaining notes are on the crystal's structure and ground state.", "Nd is calculated as trivalent, with its 4f electrons held in the core, so their moment and levels are left out. Its PAW file is pslibrary's, regenerated with an added f projector that was set by agreement with VASP."], "caution": "Some of these results are doubtful; see the notes after them.", "values": {"sites": {"Nd": {"Vzz_1e21_V_per_m2": null}, "Pd": {"Vzz_1e21_V_per_m2": 1.25, "asymmetry": 0.0, "isotope": "105Pd", "quadrupole_coupling_size_MHz": 20.0, "highest_NQR_line_MHz": 5.99}, "Ga1": {"Vzz_1e21_V_per_m2": -2.66, "asymmetry": 0.0, "Vzz_axis": "along c (towards a neighbouring Ga)", "isotope": "69Ga", "quadrupole_coupling_size_MHz": 11.0, "highest_NQR_line_MHz": 5.5}, "Ga2": {"Vzz_1e21_V_per_m2": -1.06, "asymmetry": 0.0, "Vzz_axis": "along c (towards a neighbouring Ga)", "isotope": "69Ga", "quadrupole_coupling_size_MHz": 4.4, "highest_NQR_line_MHz": 2.2}, "Ga3": {"Vzz_1e21_V_per_m2": 7.19, "asymmetry": 0.06, "Vzz_axis": "at right angles to c", "isotope": "69Ga", "quadrupole_coupling_size_MHz": 29.7, "highest_NQR_line_MHz": 14.9}, "Ga4": {"Vzz_1e21_V_per_m2": -8.93, "asymmetry": 0.51, "Vzz_axis": "towards a neighbouring Ga", "isotope": "69Ga", "quadrupole_coupling_size_MHz": 36.9, "highest_NQR_line_MHz": 19.3}}}, "structure": {"origin_choice": 2, "cell": {"a": 6.094, "c": 15.365}, "sites": [["Nd", "4h", 0.75, 0.25, 0.246], ["Pd", "2c", 0.75, 0.25, 0], ["Ga", "4g", 0.25, 0.25, 0.1859], ["Ga", "4g", 0.25, 0.25, 0.3452], ["Ga", "8m", 0.0003, 0.9997, 0.0886], ["Ga", "8m", 0.0791, 0.9209, 0.5695]], "relaxed_in": "r²SCAN", "starting_structure": "a calculated one from the Materials Project"}, "ground_state": {"method": "r²SCAN", "program": "our DFT code", "energy_above_hull_meV_per_atom": 0, "magnetic_order_without_4f_moments": "none"}, "notes_on_the_results": {"notes": ["In 10²¹ V/m², Vzz comes out as −1.17 (asymmetry 0.96) at Nd. That isn't given as a value, since the 4f electrons are frozen as a round shell, which leaves out their own gradient.", "At Ga1, a coarser mesh of k-points changes the gradient by 6%.", "By Löwdin's projections, Ga1's p orbital along the axis of Vzz holds 0.79 electrons, and the two across it 0.76 each on average; Ga3's p orbital along the axis of Vzz holds 0.57 electrons, and the two across it 0.76 each on average; Ga4's p orbital along the axis of Vzz holds 0.76 electrons, and the two across it 0.58 each on average. These counts move charge from anions to cations, so they compare only between sites with like neighbours, and to about 0.03 electron. In our tests an imbalance of under 0.2 electron followed the gradient poorly.", "At Pd, a coarser mesh of k-points may change the gradient by up to a quarter, or by 0.04 × 10²¹ V/m² where it is small.", "Where the asymmetry is near 1, Vzz's sign and axis say little."]}, "run_times": {"this_property": ["Our DFT code, r²SCAN single point with electric field gradients, 2 runs (30 atoms): 34 s (196 k-points) and 37 s (100 k-points) on 16 vCPUs.", "Our DFT code, r²SCAN single point (30 atoms, 192 k-points): 55 s on 16 vCPUs (AMD EPYC).", "Together these used 34 vCPU-minutes."]}}